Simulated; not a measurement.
{"formula": "CaLa6Y5", "space_group": "C2/m", "property": "Bader charges", "method": {"name": "r²SCAN, with Bader's analysis of the density", "program": "our DFT code", "known_error": "In our tests on over 100 crystals, our DFT code's and VASP's mean charges of an element differed by 0.01 e in the median, and by about 0.3 e at most, in perchlorates, where our DFT code's match a calculation with all the electrons."}, "notes": ["Sites are numbered by element in the order of the structure's list, and are given only where an element's atoms differ by 0.05 e or more.", "A Bader charge is not an oxidation state: in a salt it's usually smaller, and in an alloy it also counts how the atoms share the space.", "Our own script averages the atoms' charges, and gives any maximum of the density on a bond between two like atoms of a non-metal or metalloid to those atoms.", "Electrons between the atoms, as in an electride, count as an atom's unless the density has a maximum there.", "The remaining notes are on the crystal's structure and ground state.", "r²SCAN can give a metal moments that are too large, or that the real one lacks, and can choose the wrong order."], "caution": "The crystal's structure or ground state is in some doubt; see the notes after the results.", "values": {"mean_charges_e": {"Ca": 1.07, "La": -0.17, "Y": -0.01}, "charges_of_unlike_sites_e": {"Y1": 0.31, "Y2": 0.05, "Y3": -0.24}, "mean_basin_volumes_Å3": {"Ca": 18.7, "La": 39.5, "Y": 35.8}}, "structure": {"cell": {"a": 12.255, "b": 11.184, "c": 6.447, "beta": 100.12}, "sites": [["Ca", "2a", 0, 0, 0], ["La", "4i", 0.2512, 0, 0.7466], ["La", "8j", 0.2487, 0.3323, 0.7504], ["Y", "2d", 0, 0.5, 0.5], ["Y", "4g", 0, 0.3382, 0], ["Y", "4h", 0, 0.1723, 0.5]], "relaxed_in": "r²SCAN", "starting_structure": "a calculated one from the Alexandria database"}, "ground_state": {"method": "r²SCAN", "program": "our DFT code", "energy_above_hull_meV_per_atom": 41, "magnetic_order": "ferrimagnetic", "kind_of_order_is_decided_in_this_method": false}, "notes_on_the_results": {"notes": ["The remaining notes are on the crystal's structure and ground state.", "In its magnetic order, a distortion shifts atoms by up to 0.02 Å, which is averaged out in the structure that is given."]}, "run_times": {"this_property": ["Our DFT code, r²SCAN single point with Bader charges (24 atoms, 128 k-points, spin-polarised): 18 min on 16 vCPUs (AMD EPYC).", "Our DFT code, r²SCAN single point with Bader charges (24 atoms, 128 k-points, spin-polarised): 52 min on 32 vCPUs (Intel Xeon).", "Together these used 33 vCPU-hours."]}}